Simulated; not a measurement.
{"formula": "Mg2Ge3O8", "space_group": "C2/m", "property": "point defect", "of": {"defect": "interstitial Ge"}, "method": {"name": "r²SCAN supercell at one k-point, searched from several starting structures in PBEsol, corrected for its size, and set against HSE06's band edges", "program": "VASP 6.6.1, with our DFT code for the band edges and the permittivity, and pydefect 0.10.1 for the correction", "known_error": "This sort of defect wasn't checked systematically, but donors' levels deeper than 0.1 eV were 0.4 eV from measured ones on average, and anion vacancies' 0.6 eV; formation energies were 0.5 eV off for Schottky and Frenkel pairs, nearly all in halides, and a like calculation of neutral oxygen vacancies was 0.8 eV off."}, "notes": ["Charges from +4 to −2 were calculated, in a supercell of 78 atoms whose images lie 9.8 Å apart. There, at one mean-value k-point, away from Γ, VASP relaxed 27 defect structures with PBEsol, and then, with r²SCAN, the best at each charge that the defect held. A relaxation stops, often at its first step in the second functional, once it is predicted to gain under 4 meV more in the first or 8 meV in the second, and that gain is counted. One that runs out of steps may have up to 50 meV left. The size correction (after Kumagai and Oba) uses a static permittivity of 7.5 to 10.8 by axis.", "The remaining notes are on the crystal's structure and ground state.", "The gap in r²SCAN is typically 20 to 30% too narrow, by our tests."], "caution": "Some of these results are doubtful; see the notes after them.", "values": {"host_band_gap_eV": 5.32, "stable_charges": null, "transition_levels": [{"charges": "+4/+2", "above_valence_band_eV": 2.83, "below_conduction_band_eV": 2.48}, {"charges": "+2/+1", "above_valence_band_eV": 4.34, "below_conduction_band_eV": 0.98}, {"charges": "+1/0", "above_valence_band_eV": null, "below_conduction_band_eV": null}, {"charges": "0/-1", "above_valence_band_eV": null, "below_conduction_band_eV": null}, {"charges": "-1/-2", "above_valence_band_eV": 4.56, "below_conduction_band_eV": 0.75}], "formation_energy_with_fermi_level_at_valence_band_top_eV": {"+4": -7.37, "+3": -3.94, "+2": -1.7, "+1": 2.64, "0": null, "-1": 11.36, "-2": 15.93}, "formation_energy_with_fermi_level_in_mid_gap_eV": 3.27, "growth_for_these_energies": {"favours_the_defect": "most", "chemical_potentials_from_elements_at_0_K_eV": {"Ge": 0.0}, "in_equilibrium_with": ["the phases into which the crystal would decompose, in its place", "elemental Ge"]}, "opposite_growth": {"chemical_potentials_from_elements_at_0_K_eV": {"Ge": -3.25}, "in_equilibrium_with": ["the phases into which the crystal would decompose, in its place", "O₂ gas at 1000 K and 1 bar", "solid GeO₂ from the Materials Project"], "adds_to_formation_energy_eV": 3.25}, "unpaired_electrons": {"+4": 0, "+2": 0, "+1": 1, "0": 0, "-1": 1, "-2": 0}}, "structure": {"cell": {"a": 9.912, "b": 5.691, "c": 4.882, "beta": 102.67}, "sites": [["Mg", "4i", 0.2874, 0, 0.8953], ["Ge", "2a", 0, 0, 0], ["Ge", "4h", 0, 0.2603, 0.5], ["O", "4i", 0.0999, 0, 0.3728], ["O", "4i", 0.3946, 0, 0.5992], ["O", "8j", 0.1135, 0.2262, 0.8697]], "relaxed_in": "r²SCAN", "starting_structure": "a calculated one from the Alexandria database"}, "ground_state": {"method": "r²SCAN", "program": "our DFT code", "energy_above_hull_meV_per_atom": 37, "magnetic_order": "none"}, "notes_on_the_results": {"notes": ["Aligned by the mean electrostatic potential, HSE06's valence-band top lies 0.87 eV below r²SCAN's, and its conduction-band bottom 0.32 eV above r²SCAN's, whose gap is 4.13 eV with the supercell's settings. Unless it is said below, a deep level stays put while those edges move, so its depth changes by that edge's shift.", "The level (+4/+2) takes more than one electron at once (negative U), and there the charge +3 lies 0.59 eV higher.", "At a charge of +2, it has 4 O at 1.88 to 2.14 Å, and one Mg atom has moved 0.9 Å away from it. At a charge of +1, with one unpaired electron and 59% of the atoms' spin on two Ge and one O, it has 2 O at 1.86 to 1.93 Å, and one O atom has moved 0.7 Å off its site. At a charge of +4, it has 6 O at 1.89 Å, and 2 Mg atoms have moved 0.8 Å away from it. At a charge of −1, with one unpaired electron and 65% of the atoms' spin on three Ge and two O, it has 1 O at 1.79 Å, and one O atom has moved 1.3 Å off its site. At a charge of −2, it has 1 O at 1.80 Å, and one O atom has moved 1.4 Å off its site.", "These energies put the crystal 37 meV per atom above its competing phases of other formulas, so it is taken as level with them, which narrows the chemical potentials' range or fixes them.", "The following capture's numbers are only for information, and aren't settled, since the energy of one of its two charges isn't. At a charge of −1 the defect can capture a hole from the valence-band top, which frees 4.26 eV. The atoms then move, by 3.1 amu^½ Å in mass-weighted distance, and give 1.09 eV to phonons, so the emission peaks at 3.17 eV. Of that relaxation, 0.39 eV is the correction for the cell's size, mostly for the ions' polarisation beyond it. The motion and its forces are only those within the cell. By the forces that set off that motion, the phonons' mean energy is 62 meV, and so the Huang–Rhys factor is 18. That makes the band 0.61 eV wide at half its height in the cold, and 0.67 eV at 300 K. The two states' parabolas cross 2.3 eV up, which is the classical barrier to capture without light. Any error in HSE06's gap passes into these energies. This capture is at the level (0/−1), 4.26 eV above the valence-band top and 1.06 eV below the conduction-band bottom. That isn't among the levels above, since the state at a charge of 0 misses being stable by 0.10 eV where it comes nearest. In that state, it has 2 O at 1.79 to 2.10 Å, and one O atom has moved 1.2 Å off its site.", "The closed shell at a charge of 0 came out unstable beside a stable open one, from whose structure it wasn't started. So a lower form or spin of it may have been missed, and its energy and levels aren't settled.", "These numbers aren't settled, and are only for information. The charges that came out stable are +4, +2, +1, −1 and −2. With the Fermi level at the valence-band top, the formation energy came out at 7.11 eV at a charge of 0. Counted from the valence-band top, the runs put the level (+1/−1) at 4.36 eV.", "O₂ is taken as no richer than at 1000 K and 1 bar, and all else is at 0 K. With the Fermi level less than 1.84 eV above the valence-band top its energy is below zero, so it would form until it had pushed the Fermi level back.", "The size correction reaches 4.1 eV, so the energy at a charge of +4 and +3 is less sure. Each charge's spin was chosen at a k-point that splits degenerate levels, and in PBEsol unless another came close there, so a higher one may be the true one. Only its likeliest places were calculated, so a lower one may have been missed. Only the nearest neighbours are listed, so longer bonds may be left out. HSE06 often makes so wide a gap too narrow, by a few tenths of an eV or, in the widest, by over 2 eV, so levels may lie further from one edge or both than is given, and one just inside the true gap may be missed. The edges' error also passes into the formation energies of charged states, and of those with a shallow or localised carrier."]}, "run_times": {"this_property": ["Our DFT code, r²SCAN single point (13 atoms, 64 k-points): 5 s on 4 vCPUs (AMD EPYC 9R45).", "Our DFT code, HSE06 single point with band energies (13 atoms, 48 k-points, bands at 1 k-point): 29 s on 16 vCPUs (AMD EPYC).", "Our DFT code, r²SCAN single point with band energies (13 atoms, 150 k-points, bands at 4 k-points): 8 s on 4 vCPUs (Intel Xeon Platinum 8488C).", "Our DFT code, r²SCAN DFPT Γ-point phonons, permittivity and Born charges with their ground state (13 atoms, 64 k-points, further k-points of its own for the field's response): 82 s on 4 vCPUs (Intel Xeon Platinum 8259CL).", "pydefect, finite-size charge corrections, 28 runs: 2 to 3 s each on 4 vCPUs (AMD EPYC), summing to 60 s.", "Its runs, timed or not, include those on the perfect crystal, and any on an element, but not those behind its hull of competing phases."]}}